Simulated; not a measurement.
{"formula": "Au6Zn7", "space_group": "R-3m", "property": "orbital make-up of the electronic states", "method": {"name": "r²SCAN, with Löwdin's projections of the states", "program": "our DFT code", "known_error": "In our tests on 61 crystals, our DFT code and VASP agreed within 0.05 eV on a centre and 1 point on a share nine times in ten, but another choice of orbitals often changes a share by 10 to 60% of itself, and typically moves a centre by 0.1 eV, or by 0.3 for an early metal's d and 0.7 for a metal's p."}, "notes": ["Our DFT code projects the states on free atoms' orbitals, made orthogonal by Löwdin's method, and our own script averages over energy, so counts and shares are approximate.", "A shell's centre is the mean energy of the middle 80% of its filled states, over all its element's atoms, and its marks are the means around their 10% and 90% points. Its count includes its share of the bonds, so a formally empty shell has one too.", "In our tests against measurement (in arXiv:1505.05245 and arXiv:2007.11150), r²SCAN put the d states of Zn and Cd 1.6 to 3.2 eV too high.", "Energies are from the Fermi level, and states are counted down to −12 eV, or −17 for Zn 3d. A shell may have gaps between its marks, so its centre is a mean and needn't be a level. Weight in a distant band can pull a mark far out, and the centre too.", "Densities of states are of both spins, and are converged to about 5%, except beside narrow peaks and in dips. Those at the Fermi level are averaged over about 0.1 eV, so beside a steep edge they take in its tail.", "These states are calculated without spin–orbit coupling, which would split Au 5d."], "caution": "Some of these results are doubtful; see the notes after them.", "structure": {"cell": {"a": 5.152, "c": 26.495}, "sites": [["Au", "6c", 0, 0, 0.1681], ["Au", "6c", 0, 0, 0.3381], ["Au", "6c", 0, 0, 0.4474], ["Zn", "3a", 0, 0, 0], ["Zn", "18h", 0.1672, 0.8328, 0.7466]], "relaxed_in": "r²SCAN", "starting_structure": "a calculated one from the Alexandria database"}, "values": {"filled_shells": {"Au 5d": {"electrons_per_atom": 9.8, "centre_eV": -4.72, "lower_mark_eV": -6.5, "upper_mark_eV": -3.2}, "Zn 3d": {"electrons_per_atom": 10.0, "centre_eV": -7.92, "lower_mark_eV": -8.5, "upper_mark_eV": -7.0}}, "states_at_the_fermi_level_per_eV_per_atom": 0.24, "mean_states_per_eV_per_atom_in_ranges_from_the_fermi_level": {"−1.5 to 0 eV": 0.27, "−0.3 to 0 eV": 0.25, "0 to 0.3 eV": 0.18, "0 to 1.5 eV": 0.2}, "shares_at_the_fermi_level_percent": {"Au 5d": 11, "Zn 3d": 1, "the rest": 88}, "states_at_the_fermi_level_per_eV_per_atom_of_its_element": {"Au 5d": 0.055, "Zn 3d": 0.005}}, "ground_state": {"method": "r²SCAN", "program": "our DFT code", "energy_above_hull_meV_per_atom": 85, "magnetic_order": "none"}, "notes_on_the_results": {"notes": ["Within 1.5 eV of the Fermi level the density of states, per eV and atom and averaged over about 0.1 eV, is highest (0.32) at +1.25 eV. Within 1.5 eV of the Fermi level it is lowest (0.14) at +0.35 eV.", "The rest of the states lies in shells that aren't named, such as most elements' outer s, or in no orbital, as between the atoms. At the Fermi level it is so large that the named shells are a poor description. Most metals' empty p shells aren't projected on, so their neighbours' counts and shares take in part of that weight."]}, "run_times": {"this_property": ["Our DFT code, r²SCAN single point with density of states (13 atoms, 8×8×8 k-mesh, 15×15×15 k-mesh for the density of states): 31 s on 16 vCPUs (AMD EPYC)."]}}